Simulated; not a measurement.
{"formula": "CaGa2", "space_group": "P6/mmm", "property": "optical response and colour of a metal", "method": {"name": "r²SCAN", "program": "dft", "known_error": "In our tests on 21 metals, its reflectance near 633 nm missed the measured one by 4 percentage points in the median, but by 19 to 28 in copper, TiN and AuAl₂, and in an earlier test by 38 in VN."}, "notes": ["The spectrum is that of independent particles, without local fields or spin–orbit coupling. The free electrons' damping isn't calculated, but taken as 0.1 eV. The transitions between bands are smeared by 0.1 eV, and their lifetimes, which would smooth peaks and dips, are left out.", "A reflectance is a flat surface's at normal incidence, and the colour is that of its mirror reflection in daylight. They and ε are means over polarisations. The film is free-standing and has that mean ε, and the sunlight is AM1.5G. The sphere is far smaller than the wavelength, and a value for a range is a mean over photon energy. The dip is the lowest clear local minimum from 390 to 750 nm, and its place is only rough.", "The lowest plasmon is taken as the first energy at which ε₁ rises through zero with an ε₂ under 2, or under 5 if that zero is sharp. The strongest peak of energy loss can lie far higher. Over 8 eV ε₁ often grazes zero, so the plasmon can be many eV wide, and another zero could have counted. Its energy hasn't been tested against measurement.", "The remaining notes are on the crystal's structure and ground state.", "A real form can lie above another if it is made at high pressure or temperature. DFT can also misrank two forms, as r²SCAN puts rutile above anatase, and hcp Co above bcc."], "caution": "The crystal's structure or ground state is in some doubt; see the notes after the results.", "structure": {"cell": {"a": 4.243, "c": 4.391}, "sites": [["Ca", "1a", 0, 0, 0], ["Ga", "2d", "1/3", "2/3", 0.5]], "relaxed_in": "r²SCAN", "starting_structure": "a calculated one from the Materials Project"}, "values": {"unscreened_plasma_energy_of_free_electrons_eV": 4.5, "least_unscreened_plasma_energy_over_polarisations_eV": 4.34, "polarisation_of_plasmon_and_onset": "none, as they are those of the mean ε", "lowest_plasmon_eV": 13.06, "interband_onset_eV": null, "reflectance_percent": {"450 nm": 32, "550 nm": 54, "633 nm": 55, "650 nm": 54}, "permittivity_at_633_nm": {"ε1": 3.3, "ε2": 26}, "dip_in_reflectance": {"wavelength_nm": 450, "reflectance_percent": 32}, "interband_ε2": {"0.5 eV": 14, "0.75 eV": 15, "1 eV": 13, "1.25 eV": 8.3, "1.5 eV": 3.8, "2 eV": 25, "3 eV": 11, "5 eV": 6.9}, "colour_CIELAB": {"L*": 77, "a*": -1, "b*": 21, "C*": 21}, "sunlight_absorbed_by_an_opaque_piece_percent": 50, "daylight_through_a_10_nm_film_percent": 29, "width_of_hyperbolic_range_eV": 0.0, "absorption_of_a_small_sphere_in_water_um2_per_um3": {"400 to 700 nm": 16, "700 to 1350 nm": 9.3}, "mean_interband_ε2_from_800_to_2500_nm": 11}, "ground_state": {"method": "r²SCAN", "program": "dft", "energy_above_hull_meV_per_atom": 20, "magnetic_order": "none"}, "notes_on_the_results": {"notes": ["The free electrons' plasma energy is 4.50 eV (4.6 across c and 4.3 along c). The mean ε₁ first rises through zero at 1.35 eV, but with an ε₂ of 6.1 that is too damped to count as a plasmon. The lowest zero that is sharp, or has little loss, is the plasmon at 13.06 eV. By axis, the lowest plasmons are: none under 8 eV (a zero at 1.37 eV is too damped) across c and 1.24 eV along c.", "Up to 8 eV, the mean ε₂ of the transitions between bands has local peaks of 16 at 0.7 eV, 26 at 1.9 eV and 16 at 3.3 eV. It is already over 1 at 0.3 eV, the lowest energy that is looked at, so no onset is given. A clear window, in which it stays under 1 just above the plasmon, is looked for only where the plasmon lies under 5 eV.", "At 633 nm, by axis, ε is 4.5 + 32i across c and 1.1 + 13i along c. Depending on the polarisation, it reflects 59% across c and 46% along c, a contrast of 13 points.", "Between 0.5 and 5 eV, a small sphere of it in water absorbs with its most prominent peak at 1.12 eV, where its cross-section for each volume is 22 μm² per μm³ and ε is −3.3 + 2.2i for the polarisation that absorbs most. By 5 eV that cross-section has risen further, to 73. The sphere's plasmon needs ε₁ near −3.5 and a small ε₂.", "From 3.24 eV to 5.04 eV, ε₁ is negative for one polarisation and positive for another, and that is the widest of several such stretches. But to count as hyperbolic it has to be larger in size than ε₂ in both, and no such range is 0.05 eV wide. Within that stretch it comes nearest at 3.84 eV, where ε is −7.1 + 11i across c and 4.3 + 8.0i along c.", "The remaining notes are on the crystal's structure and ground state.", "The crystal lies 20 meV per atom above another structure of this formula, one from the Materials Project in space group P6_3/mmc."]}, "run_times": {"this_property": ["r²SCAN single point with independent-particle optics (3 atoms, 10×10×10 k-mesh, 25 empty bands): 94 s on 4 vCPUs (AMD EPYC)."]}}